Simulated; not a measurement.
{"formula": "CsSnICl2", "space_group": "P2_1/m", "property": "spin–orbit splittings at the band edges", "method": {"name": "r²SCAN with spin–orbit coupling", "program": "dft", "known_error": "In our tests on 11 semiconductors with no atom heavier than tellurium, r²SCAN's split-off energies were typically 5% under the measured ones (in Carrier and Wei, arXiv:cond-mat/0403409), while its gaps are usually too narrow, and its spin splittings have had only one test against measurement (Sakano et al., arXiv:1205.3005)."}, "notes": ["The bands, and so the gap, were made self-consistent with spin–orbit coupling, with no atom moved.", "The crystal has an inversion, which with time reversal keeps every level twofold, so no band's spins are split.", "Coordinates of k are in the reciprocal axes of the conventional cell.", "The remaining notes are on the crystal's structure and ground state.", "The gap of a halide in r²SCAN+rVV10 is typically 25 to 35% too narrow, by our tests.", "With spin–orbit coupling a gap in r²SCAN+rVV10 is usually too narrow, so it needn't be nearer the real one than the gap without."], "structure": {"cell": {"a": 6.354, "b": 7.214, "c": 8.432, "beta": 104.17}, "sites": [["Cs", "2e", 0.1996, 0.25, 0.3267], ["Sn", "2e", 0.3784, 0.25, 0.8938], ["I", "2e", 0.8373, 0.25, 0.8715], ["Cl", "4f", 0.2963, -0.0036, 0.6868]], "relaxed_in": "r²SCAN+rVV10", "starting_structure": "a calculated one, made by putting other elements into a structure from the Materials Project or the Crystallography Open Database and relaxing it with the learned potential PET-OMat"}, "values": {"r²SCAN_gap_without_the_coupling_eV": 2.62, "r²SCAN_gap_with_the_coupling_eV": 2.5, "valence_top_at": "zone-boundary point k = (0.5, 0, −0.5)", "conduction_bottom_at": "zone-boundary point k = (0.5, 0, −0.5)", "valence_spin_splitting_meV": 0, "valence_spin_splitting_coefficient_α_eV_Å": 0, "conduction_spin_splitting_meV": 0, "conduction_spin_splitting_coefficient_α_eV_Å": 0}, "ground_state": {"method": "r²SCAN+rVV10", "program": "dft", "energy_above_hull_meV_per_atom": 13, "magnetic_order": "none"}, "notes_on_the_results": {"notes": ["Without the coupling, neither edge is a threefold level that lies clear of the other bands, so no split-off energy is given."]}, "run_times": {"this_property": ["r²SCAN single point, 2 runs (10 atoms): 11 s (24 k-points) and 30 s (120 k-points) on 4 vCPUs (Intel Xeon).", "r²SCAN single point with band energies (10 atoms, 24 k-points, bands at 85 k-points): 9 s on 16 vCPUs (Intel Xeon).", "r²SCAN single point with band energies (10 atoms, 24 k-points, bands at 20 k-points): 20 s on 4 vCPUs (Intel Xeon).", "r²SCAN+SOC single point with band energies (10 atoms, 24 k-points, with a search for the band edges over many further k-points): 28 s on 16 vCPUs (Intel Xeon).", "Together these used 14 vCPU-minutes."]}}